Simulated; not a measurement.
{"formula": "RaEuZr2O6", "space_group": "P4/mmm", "property": "refractive index and optical absorption", "method": {"name": "r²SCAN by independent particles, moved to HSE06's gap, without excitons, local fields, phonons or spin–orbit coupling", "program": "dft", "known_error": "In our test on PbTe, whose gap spin–orbit coupling nearly closes, this method falsely made it a solar cell of 28% efficiency."}, "notes": ["Spin–orbit coupling, which is left out, may change the gap and this spectrum.", "The onsets share the error of HSE06's gap. In our tests on three rock-salt chalcogenides of divalent europium, HSE06's gap was 1 to 1.5 eV narrower than the measured one, and we have no test on its other compounds.", "The remaining notes are on the crystal's structure and ground state.", "Nearly all the compounds of Ra from which the hull is built are copies of like elements' compounds, so a missing competing phase is likelier than usual.", "r²SCAN can make the volume of a compound of divalent Eu 5% too small.", "r²SCAN puts europium's filled 4f states too high, so the real gap may be much wider than r²SCAN's.", "The ground state's two gaps alone don't show whether spin–orbit coupling has inverted the bands.", "With spin–orbit coupling a gap in r²SCAN is usually too narrow, unless the bands are inverted, so it needn't be nearer the real one than the gap without.", "r²SCAN can choose the wrong magnetic order, or give one to a crystal that really has none."], "caution": "Some of these results are doubtful; see the notes after them.", "structure": {"cell": {"a": 4.192, "c": 8.386}, "sites": [["Ra", "1a", 0, 0, 0], ["Eu", "1b", 0, 0, 0.5], ["Zr", "2h", 0.5, 0.5, 0.256], ["O", "1c", 0.5, 0.5, 0], ["O", "1d", 0.5, 0.5, 0.5], ["O", "4i", 0, 0.5, 0.2616]], "relaxed_in": "r²SCAN", "starting_structure": "a guess, made by putting other elements into another crystal's structure, with its cell estimated from like compounds, by learned potentials and a fit to DFT's volumes"}, "values": {"refractive_index_at_long_wavelengths": 2.05, "electronic_permittivity": 4.22, "refractive_index_at_589_nm": 2.15, "refractive_index_at_589_nm_by_polarisation": {"across c": 2.15, "along c": 2.13}, "birefringence_at_long_wavelengths": 0.007, "birefringence_at_589_nm": 0.021, "abbe_number": null, "onset_of_direct_absorption_at_1_per_μm_eV": 2.37, "onset_above_band_gap_eV": 0.03, "onset_of_direct_absorption_at_10_per_μm_eV": 6.22, "direct_absorption_at_589_nm_per_μm": 0, "efficiency_of_an_ideal_solar_cell_0.5_μm_thick_by_direct_absorption_percent": 14.8}, "ground_state": {"method": "r²SCAN", "program": "dft", "energy_above_hull_meV_per_atom": 40, "magnetic_order": "ferromagnetic", "kind_of_order_is_decided_in_this_method": false}, "notes_on_the_results": {"notes": ["Spin–orbit coupling takes much of r²SCAN's gap, so this spectrum, which lacks it, may be far from the real one.", "Every transition is moved up by 1.93 eV, which makes the least direct gap 2.34 eV, as in HSE06. That is also its band gap.", "The transition across r²SCAN's least direct gap, at Γ, is weak: its Kane energy 2|p|²/m is 0.02 eV, as a mean over polarisations (0.03 across c and 0.00 along c). Several states lie at each end, and the Kane energy is summed over those at one end. No transition at that point up to 3.0 eV higher has a mean Kane energy of 1 eV.", "The polarisations' onsets lie close together: their spread, from where one reaches 1 per μm to where all do, is 0.05 eV.", "Up to 9 eV, the mean ε₂, smoothed by 0.1 eV, has peaks of 0.77 at 3.2 eV and 7.1 at 8.8 eV.", "The mean index rises by 0.0837 from 656 to 486 nm, for an Abbe number of 13.7, which doesn't count, since the crystal absorbs at or near those wavelengths.", "Sunlight (AM1.5G) offers 8.4 mA/cm² above the band gap of 2.34 eV, of which a film 500 nm thick on a mirror, with no reflection at its front, absorbs 7.9. With only the radiative loss of a perfect absorber with that gap, a film's efficiency would be 14.8%. That is as uncertain as the absorption near the edge.", "The shift exceeds the gap that it corrects, so the strength of the absorption near the edge is uncertain. Where that absorption is strong, the index is uncertain too, even at long wavelengths. In a magnet one shift for all transitions is crude, and those within an ion's own shell, which colour many such crystals, are missing. r²SCAN misplaces the f levels of Eu, so the transitions from or to them are unreliable.", "The remaining notes are on the crystal's structure and ground state.", "The magnetic order is undecided, since the lowest states are too close to rank with confidence."]}, "run_times": {"this_property": ["HSE06 single point with band energies (10 atoms, 75 k-points, bands at 5 k-points, spin-polarised): 61 s on 16 vCPUs (Intel Xeon).", "r²SCAN single point with independent-particle optics, 2 runs (10 atoms, 392 k-points, spin-polarised): 2.0 min (1 k-point for the optics, 40 empty bands) and 16 min (59 empty bands, k·p interpolation between the k-points) on 4 vCPUs (Intel Xeon).", "Together these used 89 vCPU-minutes."]}}